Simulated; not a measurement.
{"formula": "Zr2Ni2InSb", "space_group": "Pm", "property": "spin–orbit splittings at the band edges", "method": {"name": "r²SCAN with spin–orbit coupling", "program": "dft", "known_error": "In our tests on 11 semiconductors with no atom heavier than tellurium, r²SCAN's split-off energies were typically 5% under the measured ones (in Carrier and Wei, arXiv:cond-mat/0403409), while its gaps are usually too narrow, and its spin splittings have had only one test against measurement (Sakano et al., arXiv:1205.3005)."}, "notes": ["The bands, and so the gap, were made self-consistent with spin–orbit coupling, with no atom moved.", "Coordinates of k are in the reciprocal axes of the conventional cell.", "The remaining notes are on the crystal's structure and ground state.", "In an intermetallic compound, boride, carbide or silicide of a transition metal, the gap in r²SCAN can be too wide as well as too narrow."], "caution": "The crystal's structure or ground state is in some doubt; see the notes after the results.", "structure": {"cell": {"a": 10.586, "b": 4.327, "c": 10.586, "beta": 109.49}, "sites": [["Zr", "1a", 0, 0, 0], ["Zr", "1a", 0.2359, 0, 0.7529], ["Zr", "1a", 0.4903, 0, 0.4993], ["Zr", "1a", 0.7424, 0, 0.2448], ["Zr", "1b", 0.1195, 0.5, 0.3766], ["Zr", "1b", 0.3633, 0.5, 0.1222], ["Zr", "1b", 0.6144, 0.5, 0.8781], ["Zr", "1b", 0.8707, 0.5, 0.6198], ["Ni", "1a", 0.2496, 0, 0.5067], ["Ni", "1a", 0.4988, 0, 0.257], ["Ni", "1a", 0.7463, 0, 0.9983], ["Ni", "1a", 0.9857, 0, 0.7461], ["Ni", "1b", 0.1152, 0.5, 0.1258], ["Ni", "1b", 0.3673, 0.5, 0.872], ["Ni", "1b", 0.6157, 0.5, 0.6239], ["Ni", "1b", 0.8617, 0.5, 0.3655], ["In", "1a", 0.2433, 0, 0.2517], ["In", "1a", 0.49, 0, 0.0003], ["In", "1a", 0.9923, 0, 0.4958], ["In", "1b", 0.1145, 0.5, 0.8731], ["Sb", "1a", 0.744, 0, 0.7498], ["Sb", "1b", 0.366, 0.5, 0.6285], ["Sb", "1b", 0.6173, 0.5, 0.3726], ["Sb", "1b", 0.8713, 0.5, 0.1226]], "relaxed_in": "r²SCAN", "starting_structure": "a calculated one from the Open Quantum Materials Database"}, "values": {"r²SCAN_gap_without_the_coupling_eV": 0.35, "r²SCAN_gap_with_the_coupling_eV": 0.35, "valence_top_at": "near k = (0.02, 0, −0.02)", "conduction_bottom_at": "near k = (0.02, 0, −0.02)", "valence_spin_splitting_meV": 0, "valence_spin_splitting_coefficient_α_eV_Å": 0.11, "conduction_spin_splitting_meV": 6, "conduction_spin_splitting_coefficient_α_eV_Å": 0.19}, "ground_state": {"method": "r²SCAN", "program": "dft", "energy_above_hull_meV_per_atom": 18, "magnetic_order": "none"}, "notes_on_the_results": {"notes": ["Without the coupling, neither edge is a threefold level that lies clear of the other bands, so no split-off energy is given.", "Spins at the valence edge: the band's two branches lie within 1 meV of each other. Near Γ they part by 2αk, with a linear coefficient α of 0.11 eV Å along [0 1 0] and next to nothing across it. The spins keep mostly to one axis, roughly along [0 0 1]. Their component along it makes up 98% of their squared length, with each direction of k weighted by its splitting squared. Rashba's pattern makes up 41% of the spins' squared length, with the same weights.", "Spins at the conduction edge: the band's two branches lie 5.6 meV apart. The edge lies 0.015 Å⁻¹ from Γ, where time reversal makes them meet, and 1.1 meV lower than the band there. Near Γ they part by 2αk, with a linear coefficient α of 0.19 eV Å across [1 0 1] and next to nothing along it. The spins turn the opposite way to k as k goes round the point, in Dresselhaus's pattern. Their component along any one axis makes up at most 51% of their squared length, with each direction of k weighted by its splitting squared. Rashba's pattern makes up 0% of the spins' squared length, with the same weights.", "The remaining notes are on the crystal's structure and ground state.", "The crystal lies 18 meV per atom above another structure of this formula, one from OQMD in space group I-42d.", "The ground state's band edges weren't searched for again with spin–orbit coupling, so its gap with that may be too wide."]}, "run_times": {"this_property": ["r²SCAN+SOC single point with band energies (24 atoms, 40 k-points, with a search for the band edges over many further k-points): 5.2 min on 16 vCPUs (Intel Xeon)."]}}